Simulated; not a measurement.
{"formula": "CsMnPuCl6", "space_group": "P312", "property": "magnetic ground state among collinear orders", "method": {"name": "r²SCAN+U+rVV10 (U = 1.7 eV on Mn)", "program": "dft", "known_error": "On oxides and halides with a U in our tests, it told rightly whether a magnet has a net moment or is an antiferromagnet in 158 of 184, missed measured ordered moments by 0.3 μB on average, and gave an order to 10 of 11 that really have none."}, "notes": ["The moments are spins alone, and a site's is that within a sphere whose radius is about 0.4 of its atom's shortest bond.", "The values with spin–orbit coupling rest on a further run, with no atom moved and the spins started along c. All the others leave it out. A small change in an actinide's spin doesn't show that the coupling matters little.", "A partly filled 5f shell has several states in r²SCAN, and a calculation can end in one that is up to 0.1 eV per atom above the lowest, with another gap and another ranking of the magnetic orders.", "The moments on plutonium are the spins alone, without the orbital moment, which opposes the spin and is usually as large or larger. The real moments on plutonium, and their order, may be quite different, or they may vanish. With five 5f electrons plutonium's real moment is about 1 μB at most, and with six it is zero, so a larger spin here doesn't mean a larger real moment.", "r²SCAN puts the filled 5f levels of plutonium too high and the empty ones too low, so the real gap may be much wider than r²SCAN's, as it was by 1.5 to 2 eV in our tests of three dioxides.", "With spin–orbit coupling a gap in r²SCAN+U+rVV10 is usually too narrow, so it needn't be nearer the real one than the gap without."], "caution": "Some of these results are doubtful; see the notes after them.", "structure": {"cell": {"a": 6.866, "c": 7.567}, "sites": [["Cs", "1a", 0, 0, 0], ["Mn", "1d", "1/3", "2/3", 0.5], ["Pu", "1f", "2/3", "1/3", 0.5], ["Cl", "6l", 0.0195, 0.3812, 0.6976]], "relaxed_in": "r²SCAN+U+rVV10 (U = 1.7 eV on Mn)", "starting_structure": "a calculated one from the Alexandria database"}, "values": {"magnetic_order": "ferrimagnetic", "kind_of_order_is_decided_in_this_method": true, "net_moment_μB_per_formula_unit": 0.0, "site_moments_μB": {"Mn": 4.5, "Pu": -4.7, "Cl": 0.04}, "with_spin_orbit": {"sizes_of_spin_moments_μB": {"Mn": 4.49, "Pu": 4.54}, "net_spin_moment_μB_per_formula_unit": 0.14}, "without_it_on_the_same_k_points": {"sizes_of_spin_moments_μB": {"Mn": 4.5, "Pu": 4.7}, "net_spin_moment_μB_per_formula_unit": 0.0}, "list_of_orders_from_another_structure_or_filling": [{"order": "spins opposed in 2/3 of the Mn–Pu pairs at 3.99 Å and all of the Mn–Mn pairs at 7.51 Å", "energy_meV_per_magnetic_atom": -144}, {"order": "spins opposed in 2/3 of the Mn–Pu pairs at 3.99 Å and none of the Mn–Mn pairs at 7.51 Å", "energy_meV_per_magnetic_atom": -144}, {"order": "spins opposed in 1/3 of the Mn–Pu pairs at 3.99 Å and all of the Mn–Mn pairs at 7.51 Å", "energy_meV_per_magnetic_atom": -142}, {"order": "the ground state's order (spins opposed in all of the Mn–Pu pairs at 3.99 Å and none of the Mn–Mn pairs at 7.51 Å)", "energy_meV_per_magnetic_atom": -7.1}, {"order": "parallel spins", "energy_meV_per_magnetic_atom": 0}]}, "ground_state": {"method": "r²SCAN+U+rVV10", "program": "dft", "energy_above_hull_meV_per_atom": 70}, "notes_on_the_results": {"notes": ["By their coarse meshes of k-points, the list's energies can be several meV off.", "Spins are opposed in all of the Mn–Pu pairs at 3.96 Å.", "This is the lowest state found from 12 collinear starts. The list's distances and energies, per Mn or Pu atom, are from rougher runs with fewer k-points, on the structure to which parallel spins first relaxed. With the two compared states relaxed and with the full k-points, this state lies 7.6 meV per Mn or Pu atom below parallel spins. The order that is lowest in the list ends 2.2 meV per Mn or Pu atom above this one. The list leaves out further states, from −142 up. In the list, the states at −7.1 and 0 are metals.", "The starting structure's symmetry leaves electrons in a partly filled degenerate level, which this order's lower symmetry splits. Parallel spins weren't found with the same distortion, so the small difference between the two may hold more than a coupling of the spins.", "A distortion to a lower symmetry shifts atoms by up to 0.03 Å, which is averaged out in the structure that is given.", "The list is from before parallel spins gained 142 meV per Mn or Pu atom, so its differences hold much of that gain, and aren't couplings of the spins."]}}